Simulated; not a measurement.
{"formula": "Sr3TaAs3O", "space_group": "Pnma", "property": "phonon spectrum", "method": {"name": "harmonic phonons by finite displacements in r²SCAN+rVV10", "program": "The DFT code for the forces and phonopy 4.13 for the interpolation, with our own scripts for the force constants and sums", "known_error": "In our tests of r²SCAN on insulators without moments, the highest optical frequency at Γ, without any longitudinal shift, was typically 1.3% from the measured one (91 crystals) and the entropy at 298 K 1.2% (62), with nine in ten within about 6 and 4%, but one soft polar mode was 30% too low."}, "notes": ["The force constants are from frozen waves at 8 distinct wavevectors, on a superlattice that is at least 12 Å across.", "The LO–TO splitting is from Born charges and ε∞ found by perturbation theory with r²SCAN.", "The optical frequencies at Γ are without the shift of the longitudinal modes.", "The sums over the modes are given whether or not the crystal survives to each temperature, and leave out anharmonicity and thermal expansion.", "An instability between the calculated wavevectors could be missed, as could a weak one to a uniform strain.", "The Debye temperature is that of a Debye spectrum with the same mean frequency, and can lie far from the usual one, which rests on the sound waves.", "The dispersion's lines are in the reciprocal axes of the conventional cell, and run from Γ up to the wave that doubles the primitive cell. A point with * is interpolated, which is least sure for the lowest branches, and can make a real mode imaginary. At ζ = 0 the longitudinal modes have their shift for that direction. Only the lowest and the highest modes are listed, and … stands for the rest.", "Wavevectors q are in the reciprocal axes of the conventional cell.", "The values leave out spin–orbit coupling.", "The remaining notes are on the crystal's structure and ground state.", "The gap in r²SCAN+rVV10 is typically 20 to 30% too narrow, by our tests."], "structure": {"cell": {"a": 6.392, "b": 10.68, "c": 12.94}, "sites": [["Sr", "4c", 0.2321, 0.25, 0.1287], ["Sr", "8d", 0.2471, 0.5436, 0.3717], ["Ta", "4c", 0.1584, 0.25, 0.5488], ["As", "4c", 0.2366, 0.25, 0.3642], ["As", "8d", 0.2378, 0.5481, 0.1238], ["O", "4c", 0.3657, 0.25, 0.9456]], "relaxed_in": "r²SCAN+rVV10", "starting_structure": "a measured one from the Crystallography Open Database"}, "values": {"has_imaginary_modes": false, "highest_frequency_cm-1": 695, "optical_frequencies_at_gamma_cm-1": [24, 35, 40, 55, 56, 57, 57, 58, 61, 62, 62, 69, 70, 72, 73, 80, 84, 84, 84, 85, 90, 91, 95, 97, 100, 104, 110, 111, 111, 114, 116, 116, 116, 119, 119, 120, 122, 124, 124, 126, 127, 129, 129, 129, 130, 132, 136, 137, 140, 143, 143, 145, 145, 146, 146, 147, 149, 149, 150, 152, 156, 156, 158, 159, 163, 165, 166, 166, 170, 258, 259, 262, 263, 265, 266, 270, 270, 272, 274, 274, 275, 322, 324, 325, 334, 348, 349, 352, 357, 672, 672, 674, 677], "highest_longitudinal_frequency_at_gamma_cm-1": 695, "frequencies_at_zone_boundary_cm-1": {"q = (0, 0, 1/2)": [18, 18, 24, 24, 49, 49, 56, 56, 56, 56, 59, 59, 61, 61, 68, 68, 69, 69, 76, 76, 78, 78, 83, 83, 97, 97, 106, 106, 106, 106, 112, 112, 114, 114, 119, 119, 120, 120, 121, 121, 124, 124, 127, 127, 130, 130, 132, 132, 134, 134, 141, 141, 144, 144, 145, 145, 146, 146, 148, 148, 149, 149, 157, 157, 157, 157, 161, 161, 166, 166, 168, 168, 258, 258, 264, 264, 265, 265, 271, 271, 274, 274, 276, 276, 323, 323, 335, 335, 348, 348, 355, 355, 672, 672, 675, 675], "q = (0, 1/2, 0)": [30, 30, 31, 31, 49, 49, 51, 51, 63, 63, 64, 64, 70, 70, 72, 72, 76, 76, 81, 81, 84, 84, 88, 88, 90, 90, 93, 93, 99, 99, 106, 106, 114, 114, 114, 114, 117, 117, 119, 119, 122, 122, 126, 126, 133, 133, 137, 137, 138, 138, 140, 140, 142, 142, 143, 143, 147, 147, 148, 148, 150, 150, 151, 151, 156, 156, 157, 157, 172, 172, 175, 175, 260, 260, 260, 260, 265, 265, 272, 272, 275, 275, 279, 279, 322, 322, 329, 329, 352, 352, 361, 361, 673, 673, 674, 674], "q = (0, 1/2, 1/2)": [36, 36, 40, 40, 43, 43, 55, 55, 64, 64, 64, 64, 68, 68, 70, 70, 75, 75, 77, 77, 82, 82, 88, 88, 90, 90, 94, 94, 103, 103, 104, 104, 110, 110, 112, 112, 117, 117, 122, 122, 126, 126, 128, 128, 129, 129, 137, 137, 138, 138, 140, 140, 143, 143, 146, 146, 147, 147, 148, 148, 150, 150, 151, 151, 151, 151, 157, 157, 173, 173, 174, 174, 260, 260, 260, 260, 265, 265, 271, 271, 276, 276, 279, 279, 326, 326, 327, 327, 353, 353, 359, 359, 673, 673, 674, 674], "q = (1/2, 0, 0)": [38, 38, 48, 48, 64, 64, 70, 70, 72, 72, 82, 82, 83, 83, 84, 84, 87, 87, 90, 90, 96, 96, 96, 96, 101, 101, 103, 103, 104, 104, 107, 107, 111, 111, 112, 112, 117, 117, 119, 119, 121, 121, 122, 122, 124, 124, 126, 126, 127, 127, 132, 132, 135, 135, 143, 143, 144, 144, 145, 145, 150, 150, 154, 154, 160, 160, 165, 165, 171, 171, 177, 177, 261, 261, 263, 263, 268, 268, 271, 271, 272, 272, 277, 277, 321, 321, 324, 324, 346, 346, 350, 350, 676, 676, 686, 686], "q = (1/2, 0, 1/2)": [39, 39, 58, 58, 64, 64, 68, 68, 71, 71, 75, 75, 80, 80, 87, 87, 89, 89, 90, 90, 94, 94, 96, 96, 100, 100, 102, 102, 103, 103, 103, 103, 112, 112, 116, 116, 116, 116, 117, 117, 120, 120, 123, 123, 126, 126, 128, 128, 130, 130, 130, 130, 139, 139, 140, 140, 144, 144, 145, 145, 151, 151, 153, 153, 160, 160, 165, 165, 172, 172, 175, 175, 262, 262, 262, 262, 268, 268, 272, 272, 272, 272, 278, 278, 321, 321, 324, 324, 346, 346, 350, 350, 677, 677, 685, 685], "q = (1/2, 1/2, 0)": [56, 56, 56, 56, 68, 68, 68, 68, 78, 78, 78, 78, 81, 81, 81, 81, 89, 89, 89, 89, 96, 96, 96, 96, 101, 101, 101, 101, 105, 105, 105, 105, 110, 110, 110, 110, 115, 115, 115, 115, 120, 120, 120, 120, 126, 126, 126, 126, 131, 131, 131, 131, 138, 138, 138, 138, 148, 148, 148, 148, 152, 152, 152, 152, 157, 157, 157, 157, 176, 176, 176, 176, 262, 262, 262, 262, 269, 269, 269, 269, 277, 277, 277, 277, 322, 322, 322, 322, 349, 349, 349, 349, 680, 680, 680, 680], "q = (1/2, 1/2, 1/2)": [60, 60, 60, 60, 67, 67, 67, 67, 75, 75, 75, 75, 82, 82, 82, 82, 87, 87, 87, 87, 97, 97, 97, 97, 101, 101, 101, 101, 105, 105, 105, 105, 110, 110, 110, 110, 114, 114, 114, 114, 122, 122, 122, 122, 127, 127, 127, 127, 131, 131, 131, 131, 139, 139, 139, 139, 149, 149, 149, 149, 151, 151, 151, 151, 156, 156, 156, 156, 176, 176, 176, 176, 262, 262, 262, 262, 268, 268, 268, 268, 277, 277, 277, 277, 322, 322, 322, 322, 349, 349, 349, 349, 680, 680, 680, 680]}, "dispersion_cm-1": {"(ζ, 0, 0)": {"ζ = 0": [0, 0, 0, 24, 35, 40, 55, 56, 57, 57, 58, 61, 62, 62, 69, 70, 72, "…", 357, 672, 672, 677, 694], "ζ = 1/4*": [24, 26, 33, 51, 55, 58, 60, 63, 63, 64, 71, 72, 72, 74, 76, "…", 354, 674, 675, 680, 692], "ζ = 1/2": [38, 38, 48, 48, 64, 64, 70, 70, 72, 72, 82, 82, 83, 83, 84, 84, 87, 87, 90, 90, 96, 96, 96, 96, 101, 101, 103, 103, 104, 104, "…", 324, 324, 346, 346, 350, 350, 676, 676, 686, 686]}, "(0, ζ, 0)": {"ζ = 0": [0, 0, 0, 24, 35, 40, 55, 56, 57, 57, 59, 61, 62, 62, 69, 70, 72, "…", 364, 672, 672, 674, 677], "ζ = 1/4*": [14, 16, 35, 38, 39, 43, 47, 48, 57, 62, 63, 63, 65, 66, 67, "…", 363, 672, 673, 673, 676], "ζ = 1/2": [30, 30, 31, 31, 49, 49, 51, 51, 63, 63, 64, 64, 70, 70, 72, 72, 76, 76, 81, 81, 84, 84, 88, 88, 90, 90, 93, 93, 99, 99, "…", 329, 329, 352, 352, 361, 361, 673, 673, 674, 674]}, "(0, 0, ζ)": {"ζ = 0": [0, 0, 0, 24, 35, 40, 55, 56, 57, 57, 58, 61, 62, 62, 69, 70, 72, "…", 357, 672, 672, 674, 677], "ζ = 1/4*": [10, 13, 23, 26, 33, 45, 56, 56, 57, 59, 59, 60, 60, 64, 68, 71, "…", 356, 672, 672, 674, 676], "ζ = 1/2": [18, 18, 24, 24, 49, 49, 56, 56, 56, 56, 59, 59, 61, 61, 68, 68, 69, 69, 76, 76, 78, 78, 83, 83, 97, 97, 106, 106, 106, 106, "…", 335, 335, 348, 348, 355, 355, 672, 672, 675, 675]}}, "density_of_states": {"bin_width_cm-1": 40, "percent_of_modes": [2, 15, 23, 29, 5, 0, 12, 0, 8, 0, 0, 0, 0, 0, 0, 0, 3, 1]}, "mean_frequency_cm-1": 174, "mean_frequency_by_element_cm-1": {"Sr": 117, "Ta": 159, "As": 151, "O": 427}, "debye_temperature_of_the_mean_frequency_K": 333, "widest_gap_cm-1": 308, "branch_groups": [{"branches": 72, "range_cm-1": [0, 193], "kinetic_energy_percent": {"Sr": 49, "As": 38, "Ta": 12}}, {"branches": 12, "range_cm-1": [258, 283], "kinetic_energy_percent": {"As": 70, "Ta": 24}}, {"branches": 4, "range_cm-1": [321, 337], "kinetic_energy_percent": {"O": 87}}, {"branches": 4, "range_cm-1": [346, 364], "kinetic_energy_percent": {"O": 91}}, {"branches": 4, "range_cm-1": [672, 695], "kinetic_energy_percent": {"O": 92}}], "zero_point_energy_meV_per_atom": 32.3, "vibrational_free_energy_meV_per_atom": {"50 K": 32, "100 K": 27, "200 K": 5, "298 K": -27, "600 K": -168, "1000 K": -413}, "vibrational_entropy_J_per_K_mol_atoms": {"50 K": 4.7, "100 K": 13.6, "200 K": 26.9, "298 K": 35.8, "600 K": 52.4, "1000 K": 65.0}, "isochoric_heat_capacity_J_per_K_mol_atoms": {"50 K": 8.9, "100 K": 16.4, "200 K": 21.4, "298 K": 23.1, "600 K": 24.4, "1000 K": 24.7}, "isochoric_specific_heat_at_298_K_J_per_g_K": 0.27, "mean_on_site_force_constant_N_per_m": {"Sr": 80, "Ta": 423, "As": 125, "O": 201}, "rms_displacement_along_one_axis_at_298_K_Å": {"Sr": 0.102, "Ta": 0.081, "As": 0.102, "O": 0.096}, "rms_displacement_along_one_axis_at_0_K_Å": {"Sr": 0.044, "Ta": 0.031, "As": 0.044, "O": 0.057}, "rms_displacement_by_axis_at_298_K_Å": {"Sr": {"a": 0.1, "b": 0.101, "c": 0.106}, "Ta": {"a": 0.079, "b": 0.082, "c": 0.083}, "As": {"a": 0.103, "b": 0.1, "c": 0.103}, "O": {"a": 0.087, "b": 0.098, "c": 0.102}}}, "ground_state": {"method": "r²SCAN+rVV10", "program": "dft", "energy_above_hull_meV_per_atom": 0, "magnetic_order": "none"}, "notes_on_the_results": {"notes": ["The zone's boundary is listed only where a wave doubles the cell. The softest mode there has 37% of its kinetic energy on Sr, 34% on As and 26% on Ta, and moves the atoms mostly along b."]}, "run_times": {"this_property": ["r²SCAN+rVV10 single point, 121 runs: from 27 s (32 atoms, 32 k-points) to 91 s (64 atoms, 16 k-points) on 16 vCPUs (AMD EPYC), summing to 2.1 h.", "r²SCAN DFPT permittivity and Born charges with their ground state (32 atoms, 24 k-points, further k-points of its own for the field's response): 85 s on 16 vCPUs (AMD EPYC).", "phonopy, phonon spectrum and thermal properties from given force constants (32 atoms): 10 s on 4 vCPUs (Intel Xeon).", "phonopy, phonon density of states from given force constants (32 atoms): 2 s on 4 vCPUs (Intel Xeon).", "phonopy, phonon dispersion from given force constants (32 atoms): 2 s on 4 vCPUs (Intel Xeon).", "Together these used 34 vCPU-hours."]}}